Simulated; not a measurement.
{"formula": "NaBiCu2O4", "space_group": "P4/nmm", "property": "Bader charges", "method": {"name": "r²SCAN+U (U = 3 eV on Cu), with Bader's analysis of the density", "program": "our DFT code", "known_error": "In our tests on over 100 crystals, our DFT code's and VASP's mean charges of an element differed by 0.01 e in the median, and by about 0.3 e at most, in perchlorates, where our DFT code's match a calculation with all the electrons."}, "notes": ["A Bader charge is not an oxidation state: in a salt it's usually smaller, and in an alloy it also counts how the atoms share the space.", "Our own script averages the atoms' charges, and gives any maximum of the density on a bond between two like atoms of a non-metal or metalloid to those atoms.", "The values leave out spin–orbit coupling.", "The remaining notes are on the crystal's structure and ground state.", "In our tests on ten oxides and oxychlorides of divalent Cu, the gap in r²SCAN with a U missed measured ones by 0.4 eV on average, and was from 1.0 too narrow to 0.4 too wide.", "r²SCAN+U can choose the wrong magnetic order, or give one to a crystal that really has none.", "Where Cu is beyond divalent, the gap and the moments can be false: r²SCAN with a U gave both to LaCuO₃, whose films are paramagnetic metals (Wang et al., arXiv:2504.07369, 2025)."], "values": {"mean_charges_e": {"Na": 0.87, "Bi": 1.74, "Cu": 1.1, "O": -1.2}, "mean_basin_volumes_Å3": {"Na": 8.4, "Bi": 21.7, "Cu": 12.4, "O": 14.1}}, "structure": {"origin_choice": 2, "cell": {"a": 7.338, "c": 4.136}, "sites": [["Na", "2a", 0.75, 0.25, 0], ["Bi", "2c", 0.25, 0.25, 0.0743], ["Cu", "4e", 0, 0, 0.5], ["O", "8i", 0.25, 0.505, 0.3394]], "relaxed_in": "r²SCAN+U (U = 3 eV on Cu)", "starting_structure": "a calculated one, made by putting other elements into a structure from the Materials Project or the Crystallography Open Database and relaxing it with the learned potential PET-OMat"}, "ground_state": {"method": "r²SCAN+U", "program": "our DFT code", "energy_above_hull_meV_per_atom": 37, "magnetic_order": "antiferromagnetic"}, "run_times": {"this_property": ["Our DFT code, r²SCAN+U single point with Bader charges (32 atoms, 5×5×5 k-mesh, spin-polarised): 81 s on 16 vCPUs (Intel Xeon)."]}}